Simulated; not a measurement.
{"formula": "YAg2", "space_group": "I4/mmm", "property": "relaxed structure and ground state", "method": {"name": "LAK", "program": "VASP 6.6.1", "in_general": "The crystal is relaxed with density functional theory in VASP, a plane-wave PAW code, using LAK, a meta-GGA functional, with spin. DFT starts from a learned potential's guess (PET-MAD or PET-OMat) where that lies near the starting structure, and from the starting structure too where the guess goes far. A few collinear magnetic orders are tried wherever a moment survives, and the relaxation keeps the starting symmetry unless such an order lowers it. All this is at 0 K, for perfectly ordered crystals, without zero-point energy, spin–orbit coupling, a Hubbard U or long-range dispersion forces. VASP gives the energies, forces and stresses, and our own optimiser moves the atoms and the cell, with the stress corrected for the finite cutoff."}, "structure": {"cell": {"a": 3.802, "c": 9.551}, "sites": [["Y", "2a", 0, 0, 0], ["Ag", "4e", 0, 0, 0.3296]], "relaxed_in": "LAK", "starting_structure": "a calculated one from the Materials Project", "before_relaxation": {"space_group": "I4/mmm", "cell": {"a": 3.72, "c": 9.217}, "sites": [["Y", "2a", 0, 0, 0], ["Ag", "4e", 0, 0, 0.3293]]}}, "values": {"volume_Å3_per_atom": 23.01, "density_g_per_cm3": 7.33, "formation_energy_eV_per_atom": -0.183, "band_gap_eV": 0.0, "magnetic_order": "none"}, "notes_on_the_results": {"notes": ["Relaxed YAg₂: space group I4/mmm, 3 atoms in the primitive cell, 23.01 Å³ per atom, 7.33 g/cm³", "Neighbours: Y has 10 Ag (8 at 3.14 and 2 at 3.15 Å). Ag has 5 Ag (4 at 3.09 and 1 at 3.26 Å) and 5 Y (4 at 3.14 and 1 at 3.15 Å). The shortest Y–Y distance is 3.80 Å.", "Formation energy: −0.183 eV per atom, from hcp Y (space group P6_3/mmc, ferromagnetic in LAK, unlike the real metal) and fcc Ag (space group Fm-3m).", "Magnetism: no moments. No lower state came from starting with parallel spins. The first, coarse run had moments, which died in the relaxation.", "Band gap (LAK): none, so it is a metal. The density of states at the Fermi level, averaged over about 0.1 eV, is 0.41 per eV per atom."]}, "run_times": {"this_calculation": ["VASP, LAK single point, 3 runs (3 atoms, light settings): from 48 s (75 k-points, spin-polarised) to 1.7 min (400 k-points, spin-polarised) on 4 vCPUs (AMD EPYC), summing to 3.3 min.", "The learned potential PET-OMat, finite-difference Hessian to precondition DFT's relaxation, 3 runs (3 atoms): 9 to 11 s each on 4 vCPUs (AMD EPYC), summing to 30 s.", "VASP, LAK relaxation, 3 runs (3 atoms, 4 steps): from 4.0 min (288 k-points, spin-polarised) to 10 min (1,600 k-points) on 16 vCPUs, summing to 19 min.", "VASP, LAK single point with band energies (3 atoms, 600 k-points, bands at 153 k-points): 3.4 min on 4 vCPUs (AMD EPYC).", "Together these used 5.6 vCPU-hours."]}}